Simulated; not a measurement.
{"film": "amorphous In–Ga–Zn oxide (In:Ga:Zn = 2:1:3)", "defect": "one H in an oxygen vacancy", "method": "Plane-wave PAW DFT in VASP 6.6.1, with the potentials In_d, Ga_d_GW, Zn, O and H, at 450 eV, in a periodic amorphous cell of about 72 metal atoms, made self-consistent at the one k-point (¼, ¼, ¼). Each run begins with a rough one in PBEsol, which in a charged cell gives a BRMIX warning, as it starts from neutral atoms. Every run is a single point at a structure that r²SCAN relaxed in our DFT code, in a cell that a learned potential had quenched. A defect's structure is a minimum from a search about one site. It needn't be the lowest there, nor its charge the stable one. The cell has one defect for about 100 O, and a uniform background cancels any charge. Its O are matched to the perfect film's by the least movement, which also names any vacant site, and a distance from the defect is from the nearest of that site and its H. r²SCAN and LAK are meta-GGAs, and HSE06 is a screened hybrid. A hyperfine coupling, as ESR or ENDOR sees it, is between the cell's one unpaired electron and a nucleus, with the atoms at rest, scalar relativity and no spin–orbit coupling. It has an isotropic (Fermi contact) part and a dipolar one, and its principal values include both. The core's polarisation is included for O, and left out for the metals. The nuclear g-factors are 5.586 for ¹H, −0.758 for ¹⁷O, 1.231 for ¹¹⁵In, 1.344 for ⁶⁹Ga and 0.350 for ⁶⁷Zn, from PySCF's table. An atom's spin is that within its own sphere, so the atoms' spins add up to less than one, and H's small sphere holds only about 37% of a neutral H atom's. The spread is the share of the atoms over which the spin lies, by the participation ratio of their spins' sizes. The pattern's standard deviation is that in field of all the ESR lines together, resolved splittings included, from the couplings of all the cell's In, Ga and H, taken as those isotopes, over all directions, at a g of 2 and in a much greater field. It isn't one line's width, and where one nucleus gives most of it, ESR may see separate lines. In, Ga and Zn count as bonded to O within 2.65, 2.35 and 2.5 Å, and to H within 2.45, 2.2 and 2.25, and H to O within 1.3.", "film's_making": "The film is modelled by 7 cubic, periodic and stoichiometric cells of 162 atoms, with no surface and no hydrogen of their own. A learned potential cooled each from a melt, at 10 K/ps from 1,900 to 700 K, at no pressure. 3 more of this film's cells were dropped for beginning to crystallise. r²SCAN relaxed the cells to zero pressure, though a cube keeps a shear stress of about 1 GPa, and aged them: it put a vacancy (neutral, and +2) or a proton at each O, or a hydride beside each metal atom, relaxed, undid that and relaxed again, and kept any form that was over 0.04 eV lower with no O–O or metal–metal bond. A wider search can still find lower ones. A sputtered or ALD film isn't made so, and its structure may differ.", "known_errors": "Such a form is almost never the stable one, and many sites have none. Of about 2,100, 99% lay over the mean of the two neighbouring charges in HSE06, and a neutral H atom by 1.7 to 3.2 eV. In eight small radicals in r²SCAN, each element's largest principal values were on average within 3% of those of PySCF with all electrons. In another, whose spin lies in a p orbital of O, r²SCAN's isotropic part there was 50% too large, and HSE06's 4%. At a Zn with spin in its d shell, the core's term that is left out can exceed the isotropic coupling. In six defects' cells in r²SCAN, four k-points moved the largest isotropic coupling by at most 3%, though in three the gap closed, so a larger cell, which wasn't tried, might not hold the electron so. LAK's and HSE06's values are at r²SCAN's structure, and would differ at their own. No second code has repeated a film.", "lab_check": "Against the largest principal values at ten nuclei, of interstitial Zn in ZnSe, H in CaF₂, muonium in MgO and the radicals ZnH, GaO and InO, HSE06's median miss was 5%, with eight within 30%, which passes our bars of 15% and three quarters. r²SCAN's was 5%, and LAK's 6%. But the only Ga and In among them, in GaO and InO, were 46 and 68% too small in HSE06, 30 and 44% in r²SCAN, and 10 and 12% in LAK. We found no measured coupling of a vacancy, or in a film.", "series": "Hyperfine couplings: single H atoms in oxygen vacancies in amorphous In–Ga–Zn oxide (In:Ga:Zn = 2:1:3)", "cell": {"name": "cell 1, site 117", "atoms_with_no_defect": "In24 Ga12 Zn36 O90", "side_Å": 12.56, "film's_density_g/cm³": 6.06}, "charge": "0", "hydrogen_is": "H on metal", "metals_about_the_vacant_site_in_the_perfect_film": "In2Zn", "atoms_within_4_Å_of_the_defect_or_described_below,_by_their_numbers_in_this_cell,_xyz_in_Å": "the vacant site: -0.16 0.23 -0.12; H 161: 0.00 0.00 0.00; Zn 48: 1.51 0.62 0.47; In 20: 0.18 -1.01 -1.74; In 18: -1.48 0.34 1.76; O 127: 2.45 -0.37 -1.12; O 74: -2.90 0.39 0.04; O 158: 0.36 0.86 -2.77; O 91: -1.37 2.38 1.20; O 97: 1.62 2.51 0.03; O 106: -1.63 -1.71 1.71; O 118: 0.19 0.49 3.03; O 153: 2.78 -0.41 1.44; O 105: -1.85 -1.17 -2.63; In 2: 0.78 2.92 -1.90; In 7: -1.08 -3.24 0.46; Zn 65: -3.16 -1.14 -1.13; In 21: -2.90 2.37 -0.69; Zn 42: 0.28 3.55 1.04; O 107: -1.34 3.56 -1.48; Zn 58: 2.04 -0.52 3.24; O 154: -2.70 1.67 -2.77; Ga 31: 3.70 -1.45 -0.10; In 14: -1.10 5.72 -1.14; O 87: -0.92 -4.64 -1.23", "about_this_form": ["In r²SCAN this form's highest filled level lies over the conduction edge or within 0.3 eV of it, so in a larger cell the band may take its electrons."], "electrons": "one more than O²⁻, OH⁻, H⁻ and H₂ need", "spin's_spread": {"r²SCAN": 0.071, "LAK": 0.065, "HSE06": 0.059}, "atom_with_the_most_spin_in_its_sphere": {"r²SCAN": "In 7", "LAK": "In 7", "HSE06": "In 7"}, "nuclei,_which_are_any_H_and_the_atoms_with_the_most_spin_or_contact_density": [{"nucleus": "¹H of atom 161", "neighbours_(and_how_many_O_each_metal_has)": "Zn at 1.70 Å (3 O), In at 2.02 Å (4 O), In at 2.32 Å (5 O); nearest O at 2.72 and 2.92 Å", "spin_in_s,_p_and_d": {"r²SCAN": "0.024 0.001 0.000", "LAK": "0.023 0.001 0.000", "HSE06": "0.023 0.001 0.000"}, "isotropic_coupling_MHz": {"r²SCAN": 96, "LAK": 91, "HSE06": 91}, "principal_values_MHz": {"r²SCAN": [93, 93, 103], "LAK": [88, 88, 98], "HSE06": [87, 88, 98]}}, {"nucleus": "¹¹⁵In of atom 7", "neighbours": "O at 2.05, 2.13, 2.20 and 2.20 Å; nearest metal Zn at 3.18 Å", "from_the_defect_Å": 3.45, "in_the_perfect_film": "O at 2.04, 2.08, 2.16, 2.18 and 2.28 Å; nearest metal Zn at 3.05 Å", "moved_from_there_Å": 0.09, "spin_in_s,_p_and_d": {"r²SCAN": "0.054 0.051 0.012", "LAK": "0.057 0.058 0.011", "HSE06": "0.063 0.053 0.013"}, "isotropic_coupling_MHz": {"r²SCAN": 1632, "LAK": 1651, "HSE06": 1757}, "principal_values_MHz": {"r²SCAN": [1575, 1579, 1741], "LAK": [1589, 1590, 1774], "HSE06": [1696, 1697, 1877]}}, {"nucleus": "¹¹⁵In of atom 20", "neighbours": "O at 2.08, 2.15, 2.23 and 2.43 Å; H at 2.02 Å; nearest metal Zn at 3.04 Å", "from_the_defect_Å": 2.02, "in_the_perfect_film": "O at 2.05, 2.12, 2.21, 2.23, 2.30 and 2.38 Å; nearest metal Zn at 3.01 Å", "moved_from_there_Å": 0.19, "spin_in_s,_p_and_d": {"r²SCAN": "0.054 0.036 0.008", "LAK": "0.056 0.041 0.007", "HSE06": "0.061 0.038 0.009"}, "isotropic_coupling_MHz": {"r²SCAN": 1674, "LAK": 1643, "HSE06": 1727}, "principal_values_MHz": {"r²SCAN": [1629, 1630, 1762], "LAK": [1592, 1594, 1744], "HSE06": [1678, 1679, 1823]}}, {"nucleus": "¹⁷O of atom 106", "neighbours_(and_how_many_O_each_metal_has)": "Zn at 1.97 Å (4 O), In at 2.05 Å (4 O), In at 2.06 Å (5 O)", "from_the_defect_Å": 2.92, "in_the_perfect_film": "Zn at 1.92 Å (4 O), In at 2.04 Å (5 O), In at 2.06 Å (6 O)", "moved_from_there_Å": 0.09, "spin_in_s,_p_and_d": {"r²SCAN": "0.004 0.064 0.000", "LAK": "0.005 0.067 0.000", "HSE06": "0.004 0.064 0.000"}, "isotropic_coupling_MHz": {"r²SCAN": -35.0, "LAK": -39.2, "HSE06": -34.9}, "principal_values_MHz": {"r²SCAN": [-22.4, -23.0, -59.7], "LAK": [-27.1, -27.4, -63.1], "HSE06": [-22.0, -22.7, -59.9]}}, {"nucleus": "¹⁷O of atom 87", "neighbours_(and_how_many_O_each_metal_has)": "Zn at 2.03 Å (4 O), Zn at 2.09 Å (4 O), In at 2.20 Å (4 O), In at 2.20 Å (6 O)", "from_the_defect_Å": 4.89, "in_the_perfect_film": "Zn at 1.94 Å (4 O), Zn at 2.06 Å (4 O), In at 2.15 Å (6 O), In at 2.28 Å (5 O)", "moved_from_there_Å": 0.14, "spin_in_s,_p_and_d": {"r²SCAN": "0.006 0.053 0.000", "LAK": "0.006 0.056 0.000", "HSE06": "0.007 0.054 0.000"}, "isotropic_coupling_MHz": {"r²SCAN": -56.7, "LAK": -57.8, "HSE06": -60.5}, "principal_values_MHz": {"r²SCAN": [-46.6, -46.9, -76.7], "LAK": [-47.6, -48.2, -77.6], "HSE06": [-49.8, -49.9, -81.8]}}, {"nucleus": "⁶⁷Zn of atom 48", "neighbours": "O at 1.90, 1.94 and 2.09 Å; H at 1.70 Å; nearest metal In at 3.04 Å", "from_the_defect_Å": 1.7, "in_the_perfect_film": "O at 1.89, 1.90, 1.98 and 2.16 Å; nearest metal Zn at 3.00 Å", "moved_from_there_Å": 0.1, "spin_in_s,_p_and_d": {"r²SCAN": "0.010 0.012 0.004", "LAK": "0.010 0.012 0.004", "HSE06": "0.010 0.012 0.003"}, "isotropic_coupling_MHz": {"r²SCAN": 44.4, "LAK": 41.9, "HSE06": 43.2}, "principal_values_MHz": {"r²SCAN": [41.4, 42.4, 49.5], "LAK": [38.9, 39.9, 46.8], "HSE06": [40.4, 41.3, 48.0]}}, {"nucleus": "¹¹⁵In of atom 14", "neighbours": "O at 2.17, 2.18, 2.20, 2.20, 2.20 and 2.26 Å; nearest metal Zn at 3.16 Å", "from_the_defect_Å": 5.67, "in_the_perfect_film": "O at 2.15, 2.17, 2.18, 2.18, 2.19 and 2.31 Å; nearest metal Zn at 3.14 Å", "moved_from_there_Å": 0.07, "spin_in_s,_p_and_d": {"r²SCAN": "0.003 0.002 0.001", "LAK": "0.003 0.002 0.001", "HSE06": "0.003 0.002 0.001"}, "isotropic_coupling_MHz": {"r²SCAN": 97, "LAK": 77, "HSE06": 87}, "principal_values_MHz": {"r²SCAN": [94, 94, 102], "LAK": [74, 74, 83], "HSE06": [84, 84, 92]}}], "ESR_pattern's_standard_deviation_mT": {"whole": {"r²SCAN": 240.4, "LAK": 239.5, "HSE06": 253.2}, "without_the_nucleus_that_adds_most": {"r²SCAN": 168.1, "LAK": 169.1, "HSE06": 177.6}}, "run_times": ["r²SCAN single point with spin, and hyperfine couplings, in VASP (162 atoms): 2,942 s on 16 vCPUs (AMD EPYC).", "LAK single point with spin, and hyperfine couplings, in VASP (162 atoms): 2,165 s on 16 vCPUs (Intel Xeon).", "HSE06 single point with spin, and hyperfine couplings, in VASP (162 atoms): 3,647 s on 32 vCPUs (Intel Xeon)."]}